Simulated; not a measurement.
{"formula": "BaAgSnTe3", "space_group": "P2_1/m", "property": "electric field gradients and quadrupole couplings", "method": {"name": "r²SCAN+rVV10", "program": "dft", "known_error": "In our tests on 74 crystals, 83 quadrupole couplings of various elements lay typically 10% from the measured ones, and within 25% four times in five, though small ones can be far off."}, "notes": ["The gradients are for atoms at rest. Vzz is the tensor's principal value of largest size. A coupling is the size of eQVzz/h, for the isotope's tabulated quadrupole moment Q (Stone, IAEA, INDC(NDS)-0833, 2021). A site's number counts its element's sites in the structure's order.", "Spin–orbit coupling is left out, which can move the gradients at and beside Sn and Te. In our tests it moved some heavy elements' by next to nothing, and Bi's in Bi₂Se₃ by over half."], "caution": "Some of these results are doubtful; see the notes after them.", "values": {"sites": {"Ag": {"Vzz_1e21_V_per_m2": 2.15, "asymmetry": 0.43}, "Ba": {"Vzz_1e21_V_per_m2": 3.91, "asymmetry": 0.33, "Vzz_axis": "at 52° to its shortest bond (to Te)", "isotope": "137Ba", "quadrupole_coupling_size_MHz": 22.3, "highest_NQR_line_MHz": 11.4}, "Sn": {"Vzz_1e21_V_per_m2": -6.17, "asymmetry": 0.16}, "Te1": {"Vzz_1e21_V_per_m2": -12.6, "asymmetry": 0.99}, "Te2": {"Vzz_1e21_V_per_m2": 16.5, "asymmetry": 0.9}, "Te3": {"Vzz_1e21_V_per_m2": 17.0, "asymmetry": 0.93}}}, "structure": {"cell": {"a": 9.136, "b": 4.545, "c": 9.788, "beta": 104.85}, "sites": [["Ag", "2e", 0.0689, 0.25, 0.08], ["Ba", "2e", 0.1867, 0.25, 0.7541], ["Sn", "2e", 0.6633, 0.25, 0.6395], ["Te", "2e", 0.1135, 0.25, 0.3795], ["Te", "2e", 0.5544, 0.25, 0.3238], ["Te", "2e", 0.7492, 0.25, 0.9604]], "relaxed_in": "r²SCAN+rVV10", "starting_structure": "a calculated one from the Alexandria database"}, "ground_state": {"method": "r²SCAN+rVV10", "program": "dft", "energy_above_hull_meV_per_atom": 56, "magnetic_order": "none"}, "notes_on_the_results": {"notes": ["At Ag, Sn, Te1, Te2 and Te3, a coarser mesh of k-points may change the gradient by up to a quarter, or by 0.04 × 10²¹ V/m² where it is small.", "Where the asymmetry is near 1, Vzz's sign and axis say little."]}, "run_times": {"this_property": ["r²SCAN+rVV10 single point with electric field gradients, 2 runs (12 atoms): 23 s (240 k-points) and 41 s (480 k-points) on 16 vCPUs (AMD EPYC)."]}}